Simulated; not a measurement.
{"formula": "Y3GeSe2", "space_group": "Immm", "property": "Bader charges", "method": {"name": "r²SCAN, with Bader's analysis of the density", "program": "our DFT code", "known_error": "In our tests on over 100 crystals, our DFT code's and VASP's mean charges of an element differed by 0.01 e in the median, and by about 0.3 e at most, in perchlorates, where our DFT code's match a calculation with all the electrons."}, "notes": ["A Bader charge is not an oxidation state: in a salt it's usually smaller, and in an alloy it also counts how the atoms share the space.", "Our own script averages the atoms' charges, and gives any maximum of the density on a bond between two like atoms of a non-metal or metalloid to those atoms.", "Electrons between the atoms, as in an electride, count as an atom's unless the density has a maximum there."], "caution": "The crystal's structure or ground state is in some doubt; see the notes after the results.", "values": {"mean_charges_e": {"Y": 1.75, "Ge": -2.16, "Se": -1.54}, "mean_basin_volumes_Å3": {"Y": 16.1, "Ge": 34.8, "Se": 32.3}}, "structure": {"cell": {"a": 4.12, "b": 5.79, "c": 12.386}, "sites": [["Y", "2a", 0, 0, 0], ["Y", "4i", 0, 0, 0.3422], ["Ge", "2d", 0.5, 0, 0.5], ["Se", "4j", 0.5, 0, 0.169]], "relaxed_in": "r²SCAN", "starting_structure": "a calculated one, made by putting other elements into a structure from the Materials Project or the Crystallography Open Database and relaxing it with the learned potential PET-OMat"}, "ground_state": {"method": "r²SCAN", "program": "our DFT code", "energy_above_hull_meV_per_atom": 0, "magnetic_order": "none"}, "notes_on_the_results": {"notes": ["The remaining notes are on the crystal's structure and ground state.", "Learned potentials relaxed some other structures of this formula and put them higher, and DFT didn't calculate them, so one may still be lower."]}, "run_times": {"this_property": ["Our DFT code, r²SCAN single point with Bader charges (6 atoms, 576 k-points): 23 s on 4 vCPUs (Intel Xeon)."]}}